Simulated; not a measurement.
{"formula": "LaMgAl", "space_group": "P6_3/mmc", "property": "Bader charges", "method": {"name": "r²SCAN, with Bader's analysis of the density", "program": "our DFT code", "known_error": "In our tests on over 100 crystals, our DFT code's and VASP's mean charges of an element differed by 0.01 e in the median, and by about 0.3 e at most, in perchlorates, where our DFT code's match a calculation with all the electrons."}, "notes": ["A Bader charge is not an oxidation state: in a salt it's usually smaller, and in an alloy it also counts how the atoms share the space.", "Our own script averages the atoms' charges, and gives any maximum of the density on a bond between two like atoms of a non-metal or metalloid to those atoms.", "Electrons between the atoms, as in an electride, count as an atom's unless the density has a maximum there."], "values": {"mean_charges_e": {"La": 0.98, "Mg": 1.03, "Al": -2.01}, "mean_basin_volumes_Å3": {"La": 26.4, "Mg": 12.6, "Al": 40.0}}, "structure": {"cell": {"a": 5.279, "c": 6.548}, "sites": [["La", "2c", "1/3", "2/3", 0.25], ["Mg", "2a", 0, 0, 0], ["Al", "2d", "1/3", "2/3", 0.75]], "relaxed_in": "r²SCAN", "starting_structure": "a calculated one from the Alexandria database"}, "ground_state": {"method": "r²SCAN", "program": "our DFT code", "energy_above_hull_meV_per_atom": 66, "magnetic_order": "none"}, "notes_on_the_results": {"notes": ["The remaining notes are on the crystal's structure and ground state.", "Another structure of this formula, one built by analogy with a form of YMgAl, in space group P-62m, lies 57 meV per atom below the crystal."]}, "run_times": {"this_property": ["Our DFT code, r²SCAN single point with Bader charges (6 atoms, 800 k-points): 16 s on 4 vCPUs (Intel Xeon)."]}}